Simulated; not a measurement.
{"formula": "Li5NbO5", "space_group": "C2/m", "property": "surface energy and band edges", "of": {"face": "(0 0 1)", "termination": "half a plane of Li, with Li at 0.85 Å and O at 1.00 Å beneath it as cut"}, "method": {"name": "r²SCAN on a slab, with HSE06 for the band edges that are marked so", "program": "dft", "known_error": "In our tests on ten faces, ionisation energies were on average 0.4 eV off in HSE06 and 0.8 in r²SCAN, and up to 1.1 and 1.7 too low (MgO), and seven faces' affinities 0.3 and 0.4 eV off on average, and up to 0.9 and 1.2; the surface energy is untested."}, "notes": ["The cut leaves half of one plane on each side, and a face that ends in a whole plane can have very different values.", "The cut breaks 20.6 Li–O (1.95 to 2.11 Å) bonds per nm², for the two new faces together.", "The slab is bare and stoichiometric. A learned potential (PET-OMat) chose its cut and starting positions, from which r²SCAN relaxed it, with its middle held. A reconstruction may have been missed.", "The remaining notes are on the crystal's structure and ground state.", "In a wide-gap oxide of Ti, V, Nb, Ta, Mo or W, the gap in r²SCAN is typically 0 to 15% below the measured edge of absorption, by our tests."], "caution": "The crystal's structure or ground state is in some doubt; see the notes after the results.", "structure": {"cell": {"a": 9.673, "b": 4.01, "c": 5.788, "beta": 108.77}, "sites": [["Li", "2a", 0, 0, 0], ["Li", "4i", 0.2875, 0, 0.1555], ["Li", "4i", 0.3091, 0, 0.6384], ["Nb", "2c", 0, 0, 0.5], ["O", "2d", 0, 0.5, 0.5], ["O", "4i", 0.1462, 0, 0.3263], ["O", "4i", 0.1576, 0, 0.8179]], "relaxed_in": "r²SCAN", "starting_structure": "a calculated one from the Materials Project", "slab": {"atoms": 66, "thickness_A": 16.4, "surface_cell": {"a": 5.24, "b": 7.72, "gamma": 106.3}}}, "values": {"surface_energy_J_per_m2": 0.77, "ionisation_energy_eV": 4.45, "electron_affinity_eV": 0.86, "ionisation_energy_hse06_eV": 5.17, "electron_affinity_hse06_eV": 0.54, "gap_at_face_eV": 3.59, "tensile_surface_stress_averaged_over_directions_N_per_m": 0.2, "outer_atoms_move_out_from_slab_middle_A": {"Li": -0.23}}, "ground_state": {"method": "r²SCAN", "program": "dft", "energy_above_hull_meV_per_atom": 10, "magnetic_order": "none"}, "notes_on_the_results": {"notes": ["The remaining notes are on the crystal's structure and ground state.", "Learned potentials relaxed some other structures of this formula and put them higher, and DFT didn't calculate them, so one may still be lower."]}, "run_times": {"this_property": ["The learned potential PET-OMat, first guess at the structure, which DFT may not use (11 atoms): 15 s on 4 vCPUs (Intel Xeon).", "The learned potential PET-OMat, screening and relaxations of candidate slabs, 3 runs (at most 128 atoms): from 1.7 min (1 face) to 8.7 min (15 faces) on 16 vCPUs (AMD EPYC), summing to 12 min.", "r²SCAN relaxation in a fixed cell, 6 runs (cell with vacuum): from 17 s (44 atoms, 12 k-points, 5 steps) to 53 s (99 atoms, 6 k-points, 11 steps) on 16 vCPUs (AMD EPYC), summing to 3.2 min.", "r²SCAN single point, 8 runs (cell with vacuum): from 11 s (44 atoms, 12 k-points) to 47 s (99 atoms, 12 k-points) on 16 vCPUs (AMD EPYC), summing to 3.1 min.", "r²SCAN single point, 4 runs: from 5 s (11 atoms, 144 k-points) to 17 s (44 atoms, 6 k-points, cell with vacuum) on 4 vCPUs (AMD EPYC), summing to 50 s.", "r²SCAN single point with band energies, 3 runs (12 k-points, cell with vacuum): from 42 s (66 atoms, bands at 29 k-points) to 58 s (110 atoms, bands at 20 k-points) on 16 vCPUs (AMD EPYC), summing to 2.5 min.", "r²SCAN single point with band energies, 2 runs (11 atoms, bands at 1 k-point): 6 s (50 k-points) and 6 s (75 k-points) on 4 vCPUs (AMD EPYC).", "HSE06 single point with band energies (11 atoms, 50 k-points, bands at 5 k-points): 9 s on 16 vCPUs (AMD EPYC).", "HSE06 single point, 3 runs (cell with vacuum): from 4.0 min (44 atoms, 6 k-points) to 12 min (66 atoms, 4 k-points) on 16 vCPUs (AMD EPYC), summing to 25 min.", "Together these used 12 vCPU-hours.", "These runs were for 3 cuts of its faces together."]}}